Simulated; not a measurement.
{"formula": "BaSiB2Se6", "space_group": "P1", "property": "Pockels effect", "method": {"name": "r²SCAN perturbation theory for χ⁽²⁾, the Raman tensors, the Born charges and the vibrations at Γ, in a clamped cell at 0 K and at low optical frequency", "program": "The DFT code, with our own scripts for combining those by Veithen, Gonze and Ghosez's formula", "known_error": "In our tests on ten bulk crystals with gaps over 1.5 eV in r²SCAN, a main entry was typically 16% from the measured one and 0.6 to 1.3 times it, but three or four times off against films of AlN and GaN, and other entries were rougher."}, "notes": ["r is in Voigt's notation, with x along a and y in the plane of a and b. Symmetry gives the entries that aren't listed, and all change sign in the inverted crystal.", "Each largest value is over all polarisations of the light and directions of the field. The field's sense, which isn't given, is the one that makes r positive, and its parts' signs follow that.", "A field E changes the refractive index n by −n³rE/2.", "The electrons' and the ions' parts are given for the six largest entries only.", "The remaining notes are on the crystal's structure and ground state.", "The gap in r²SCAN is typically 20 to 30% too narrow, by our tests."], "values": {"largest_r_pm_per_V": 3.31, "largest_n3r_pm_per_V": 51.4, "largest_n3r_over_the_permittivity_along_the_field_pm_per_V": 4.84, "of_the_largest_r": {"light_polarised": "at θ = 86° from z and φ = −21° from x", "field": "at θ = 67° from z and φ = −17° from x", "electrons_part_pm_per_V": 2.81, "ions_part_pm_per_V": 0.49, "clamped_permittivity_along_the_field": 11.0, "vibrations_that_give_most": [{"frequency_cm-1": 108, "part_pm_per_V": 0.37, "kinetic_energy": "89% on Se"}, {"frequency_cm-1": 67, "part_pm_per_V": 0.36, "kinetic_energy": "76% on Ba and 22% on Se"}, {"frequency_cm-1": 161, "part_pm_per_V": 0.22, "kinetic_energy": "90% on Se"}]}, "of_the_largest_n3r": {"light_polarised": "at θ = 30° from z and φ = −176° from x", "field": "at θ = 21° from z and φ = −171° from x", "refractive_index": 2.509, "r_pm_per_V": 3.26, "electrons_part_pm_per_V": 2.73, "ions_part_pm_per_V": 0.53, "vibrations_that_give_most": [{"frequency_cm-1": 60, "part_pm_per_V": 0.3, "kinetic_energy": "69% on Ba and 28% on Se"}, {"frequency_cm-1": 108, "part_pm_per_V": 0.29, "kinetic_energy": "89% on Se"}]}, "of_the_largest_n3r_over_the_permittivity": {"light_polarised": "at θ = 80° from z and φ = −21° from x", "field": "at θ = 82° from z and φ = −17° from x", "refractive_index": 2.502, "r_pm_per_V": 3.22, "electrons_part_pm_per_V": 2.85, "ions_part_pm_per_V": 0.37, "clamped_permittivity_along_the_field": 10.4, "vibrations_that_give_most": [{"frequency_cm-1": 108, "part_pm_per_V": 0.47, "kinetic_energy": "89% on Se"}, {"frequency_cm-1": 70, "part_pm_per_V": -0.23, "kinetic_energy": "68% on Ba and 29% on Se"}]}, "r_pm_per_V": {"r22": 3.07, "r11": 2.2, "r33": 1.85, "r13": 1.49, "r53": -1.48, "r31": -1.28, "r61": -1.17, "r12": -0.99, "r21": 0.83, "r51": 0.81, "r62": 0.63, "r42": -0.26, "r63": -0.25, "r41": -0.23, "r43": -0.21, "r32": -0.18, "r52": -0.18, "r23": 0.12}, "electrons_parts_pm_per_V": {"r22": 2.92, "r11": 1.88, "r33": 1.05, "r13": 0.88, "r53": -1.6, "r31": -1.52}, "ions_parts_pm_per_V": {"r22": 0.15, "r11": 0.32, "r33": 0.81, "r13": 0.61, "r53": 0.12, "r31": 0.24}, "refractive_indices_for_light_polarised": {"at θ = 68° from z and φ = 162° from x": 2.48, "at θ = 71° from z and φ = −100° from x": 2.499, "at θ = 29° from z and φ = 27° from x": 2.577}}, "structure": {"cell": {"a": 6.141, "b": 6.246, "c": 6.328, "alpha": 102.12, "beta": 98.9, "gamma": 100.71}, "sites": [["Ba", "1a", 0, 0, 0], ["Si", "1a", 0.4552, 0.2033, 0.5976], ["B", "1a", 0.1884, 0.609, 0.4348], ["B", "1a", 0.6118, 0.468, 0.195], ["Se", "1a", 0.1268, 0.3177, 0.5481], ["Se", "1a", 0.3087, 0.5653, 0.1497], ["Se", "1a", 0.3971, 0.8675, 0.696], ["Se", "1a", 0.5681, 0.1563, 0.2666], ["Se", "1a", 0.7277, 0.4254, 0.895], ["Se", "1a", 0.8834, 0.7137, 0.3986]], "relaxed_in": "r²SCAN", "starting_structure": "a guess, made by putting other elements into another crystal's structure, and relaxing or resizing it with learned potentials"}, "ground_state": {"method": "r²SCAN", "program": "dft", "energy_above_hull_meV_per_atom": 10, "magnetic_order": "none"}, "notes_on_the_results": {"notes": ["The electrons' response keeps r²SCAN's own gap, which is about 2.7 eV on its k-mesh, though a mesh can miss the band edges. The cell is clamped, as above its acoustic resonances, so the part that a piezoelectric strain adds is left out."]}, "run_times": {"this_property": ["r²SCAN DFPT Raman tensors and χ⁽²⁾ with their ground state (10 atoms, 4×4×4 k-mesh, further k-points of its own for the field's response): 3.7 min on 16 vCPUs (AMD EPYC).", "r²SCAN DFPT Γ-point phonons, permittivity and Born charges with their ground state (10 atoms, 96 k-points, further k-points of its own for the field's response): 90 s on 16 vCPUs (Intel Xeon).", "Together these used 83 vCPU-minutes."]}}